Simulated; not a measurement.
{"material": "amorphous SiO₂/largely crystalline HfO₂ with an oxide layer of 75% Tc and 25% Na", "family": "dipole layers between amorphous silica and largely crystalline hafnia", "design": {"dopant": "Na", "codopant": "Tc", "share": 75}, "added_cations_1e14_per_cm2": {"Na": 1.81, "Tc": 5.44}, "method": "Learned potentials made this structure. NEP89 quenched the two films, and PET-MAD relaxed them, and then, with every mass set to 25 u, melted the middle of the stack at 5000 K, held it at 3200 K for 4.5 ps, cooled it to 1400 K in 9 ps and then to 100 K, and relaxed it. r²SCAN at 500 eV (PAW, Γ point, dipole correction) then relaxed it for up to 12 steps, towards 0.12 eV/Å. Atoms tagged 0 stayed where the potentials put them, and those tagged 2 moved as one body. The undoped stacks' and crystalline oxides' values were calculated beforehand in the DFT code, with the same PAW files. A threshold shift is the vacuum step of a blank, which is the same stack with a layer of HfO₂, less this stack's. In trials with Tc alone, no chain of bonds joined the silica to the hafnia in 8 of 11 cells. The shift of such a cell is that of two separate faces with the oxide between them, and not of a bonded gate stack.", "check_against_measurements": "This method missed its check: for six elements, differences between mean shifts were 0.32 V off, where 0.25 was allowed and predicting no change gives 0.44. That supports a large change's direction, and not its size. The other quantities are unchecked. No measured shift was compared for Na. No measured shift was compared for Tc.", "limits": "There is no silicon channel, gate metal or fixed charge, and the layer was put at the interface by hand. The potentials have no explicit long-range electrostatics. PET-MAD's energies favour large dipoles more than r²SCAN's do, so it probably exaggerates differences between layers. The slab's free faces can set its gap. The melt's height is fixed by an assumed volume for each oxide, which the added thickness mostly repeats.", "note": "This is one small glass. Its step scatters from glass to glass by 0.6 to 1.2 V, depending on the layer, so only the mean of many is a prediction. A state's shares are as the DFT code divides it among the atoms, and another division would give other shares.", "zero_of_the_shifts": "The blank only adds HfO₂ to HfO₂, which should shift nothing, yet its vacuum step lies 0.26 ± 0.05 V from that of the stack with no layer, for an unknown cause. So the zero of these shifts is unsure by about that much, and those from the blank were mostly more negative than the measured ones.", "r2SCAN": {"vacuum_step_hafnia_less_silica_eV": -1.989, "slab_gap_eV": 0.477, "highest_filled_state_shares": {"O": 0.93, "Si": 0.05, "Hf": 0.0, "Tc": 0.01, "Na": 0.01}, "lowest_empty_state_shares": {"O": 0.46, "Si": 0.0, "Hf": 0.02, "Tc": 0.51, "Na": 0.0}, "threshold_shift_V": 0.445, "largest_force_left_eV_per_angstrom": 0.092, "dopants": {"Na": {"effective_coordination_number": 4.05, "oxygen_bond_angstrom": 2.327, "share_of_its_oxygens_on_Si": 0.22, "share_of_its_oxygens_on_Hf": 0.56}, "Tc": {"effective_coordination_number": 4.04, "oxygen_bond_angstrom": 1.73, "share_of_its_oxygens_on_Si": 0.19, "share_of_its_oxygens_on_Hf": 0.31}}, "Si_O_Si_bridges": 45, "oxygens_on_one_Si": 6, "O_O_bonds": 0}, "structure_from_the_learned_potentials": {"cell_angstrom": [10.5, 10.5, 31.0], "elements": "O Si Si Si O O O Si O O O O O O O Si O O Si Si O O Si O O Si O O Si O Si O Si O Si O O O Si O O O O O Si Si O O O Si O O O O Si O O Si O O O O O Si O Si O Si Si Si O O O O O Hf O Hf O O Hf Hf Hf Hf Hf O O O Hf O O O O Hf O Hf O O O O O O O O O O O O O Hf O Hf Hf O Hf Hf O O O O Hf Hf O O O Hf O O Hf O Hf Hf Hf O O O Hf O O O O Hf O O O O O O O O O O O O O Tc Tc O O O O Tc O O O Tc O Na Na Tc Tc O O O", "tags": "111010100110101011000100100011101000011111101111011010101000010100111010111121111111212121222221221212221222122122211111211122211122221122122121111111111111111111111111111111", "positions_angstrom": [[0.853, 9.895, 12.472], [6.634, 8.484, 10.21], [1.236, 8.415, 11.96], [6.634, 8.382, 7.292], [0.574, 9.257, 15.581], [3.826, 2.789, 8.607], [6.27, 1.105, 12.521], [9.465, 2.589, 8.06], [0.504, 2.255, 7.596], [7.489, 7.112, 10.057], [8.825, 0.255, 12.884], [0.215, 10.23, 7.553], [7.27, 9.394, 11.381], [9.564, 5.928, 5.872], [5.061, 8.29, 10.556], [0.152, 10.073, 5.918], [0.893, 3.63, 10.274], [8.002, 4.568, 10.681], [8.408, 1.641, 5.623], [4.251, 2.934, 7.067], [5.741, 6.997, 7.294], [4.424, 9.892, 12.633], [5.97, 5.375, 7.215], [7.142, 5.053, 6.151], [5.693, 5.356, 11.394], [5.689, 0.572, 5.885], [8.088, 7.968, 6.749], [10.138, 7.206, 8.183], [0.269, 2.178, 10.478], [1.691, 5.349, 12.118], [6.456, 4.441, 10.24], [8.391, 1.663, 7.258], [4.207, 2.765, 10.174], [6.766, 9.087, 8.734], [2.854, 0.858, 5.931], [1.548, 0.157, 5.259], [4.211, 0.313, 5.215], [1.196, 1.013, 9.78], [0.385, 6.957, 9.601], [7.775, 6.478, 12.497], [5.803, 2.994, 10.345], [0.232, 1.038, 14.493], [3.407, 4.09, 10.684], [4.683, 4.481, 6.768], [10.397, 0.587, 12.979], [4.353, 8.423, 12.021], [5.196, 7.391, 12.968], [9.37, 2.211, 9.635], [3.076, 2.492, 6.006], [8.352, 6.118, 11.014], [0.77, 8.324, 10.391], [6.43, 4.784, 8.651], [9.891, 6.249, 10.673], [9.149, 4.119, 7.663], [6.179, 6.13, 12.739], [2.651, 0.53, 7.541], [2.805, 8.038, 11.956], [9.586, 7.378, 6.649], [9.504, 0.503, 5.224], [8.792, 3.213, 5.224], [6.974, 1.133, 5.034], [3.975, 1.417, 11.015], [6.045, 9.573, 6.379], [4.583, 1.028, 12.525], [5.433, 1.809, 6.922], [8.686, 4.574, 6.169], [0.136, 1.878, 12.037], [7.289, 10.379, 12.661], [1.956, 4.778, 10.642], [1.196, 0.878, 8.175], [1.689, 5.968, 9.541], [10.424, 8.464, 5.752], [6.895, 9.522, 14.06], [6.682, 2.059, 20.485], [0.073, 0.23, 21.006], [5.402, 6.416, 20.539], [10.217, 1.244, 24.15], [3.056, 4.003, 21.89], [3.205, 0.609, 16.254], [10.168, 7.944, 20.133], [0.372, 7.63, 17.031], [1.322, 1.702, 20.526], [8.365, 8.403, 18.783], [6.951, 9.12, 21.75], [6.717, 5.023, 25.539], [1.946, 0.942, 18.624], [4.968, 8.975, 25.903], [4.821, 2.502, 22.236], [4.968, 7.607, 24.433], [1.666, 5.29, 21.233], [3.212, 3.772, 23.953], [6.717, 6.49, 24.144], [10.22, 3.772, 23.956], [10.216, 5.021, 25.542], [3.215, 1.243, 24.148], [4.695, 1.385, 20.439], [4.964, 3.725, 25.904], [1.469, 8.971, 25.905], [5.177, 7.781, 22.242], [10.216, 6.491, 24.149], [2.886, 0.284, 21.016], [1.469, 3.724, 25.916], [1.466, 0.914, 25.966], [8.467, 0.918, 25.964], [8.099, 4.448, 16.15], [8.463, 6.169, 25.963], [6.724, 3.77, 23.956], [4.968, 0.916, 25.958], [2.624, 3.615, 17.501], [4.967, 2.357, 24.432], [6.724, 9.02, 23.95], [10.047, 9.041, 21.875], [1.466, 7.606, 24.43], [1.466, 6.168, 25.963], [8.467, 7.608, 24.431], [1.518, 6.958, 20.208], [0.205, 1.481, 16.996], [8.457, 7.812, 22.321], [10.078, 2.535, 20.087], [4.995, 4.205, 16.448], [10.217, 10.268, 25.536], [3.493, 9.064, 21.812], [1.546, 2.596, 22.314], [9.841, 9.491, 17.677], [3.218, 6.492, 24.148], [6.719, 10.271, 25.535], [10.219, 9.02, 23.949], [8.361, 2.76, 22.298], [6.571, 3.654, 21.825], [4.765, 5.054, 21.896], [1.466, 2.359, 24.439], [8.469, 2.361, 24.437], [3.216, 10.268, 25.535], [8.472, 3.726, 25.914], [1.411, 6.559, 18.33], [6.311, 6.408, 16.974], [3.216, 5.02, 25.54], [6.72, 1.242, 24.145], [8.012, 10.028, 20.006], [4.968, 6.168, 25.966], [8.47, 8.974, 25.906], [8.653, 1.317, 20.85], [3.216, 9.02, 23.948], [1.491, 8.199, 22.135], [4.99, 2.451, 18.512], [4.892, 8.889, 15.806], [7.155, 9.084, 17.208], [0.549, 7.381, 13.015], [4.452, 5.297, 19.006], [9.167, 6.967, 17.707], [10.211, 4.591, 13.752], [4.496, 10.382, 18.715], [5.886, 0.814, 16.047], [2.327, 4.917, 14.518], [5.26, 10.235, 21.5], [3.024, 10.405, 17.769], [4.233, 3.902, 17.907], [8.198, 7.008, 15.152], [8.459, 0.311, 15.794], [6.764, 7.837, 20.023], [6.172, 5.326, 14.171], [7.187, 5.77, 15.67], [8.422, 10.441, 22.376], [2.26, 8.87, 17.653], [6.964, 5.16, 20.665], [10.119, 0.164, 16.14], [3.908, 1.847, 13.651], [2.274, 2.474, 14.844], [10.084, 4.265, 21.773], [0.973, 5.686, 13.832], [6.338, 9.738, 15.78], [0.565, 6.529, 15.394], [3.43, 7.666, 20.339], [3.14, 2.833, 20.247]]}, "structure_after_r2SCAN": {"cell_angstrom": [10.5, 10.5, 31.0], "elements": "O Si Si Si O O O Si O O O O O O O Si O O Si Si O O Si O O Si O O Si O Si O Si O Si O O O Si O O O O O Si Si O O O Si O O O O Si O O Si O O O O O Si O Si O Si Si Si O O O O O Hf O Hf O O Hf Hf Hf Hf Hf O O O Hf O O O O Hf O Hf O O O O O O O O O O O O O Hf O Hf Hf O Hf Hf O O O O Hf Hf O O O Hf O O Hf O Hf Hf Hf O O O Hf O O O O Hf O O O O O O O O O O O O O Tc Tc O O O O Tc O O O Tc O Na Na Tc Tc O O O", "tags": "111010100110101011000100100011101000011111101111011010101000010100111010111121111111212121222221221212221222122122211111211122211122221122122121111111111111111111111111111111", "positions_angstrom": [[0.922, 9.9, 12.449], [6.656, 8.453, 10.196], [1.273, 8.408, 11.945], [6.634, 8.382, 7.292], [0.676, 9.288, 15.563], [3.826, 2.789, 8.607], [6.346, 1.064, 12.439], [9.465, 2.589, 8.06], [0.504, 2.255, 7.596], [7.503, 7.082, 10.016], [8.883, 0.186, 12.881], [0.215, 10.23, 7.553], [7.311, 9.313, 11.399], [9.564, 5.928, 5.872], [5.089, 8.247, 10.555], [0.152, 10.073, 5.918], [0.898, 3.634, 10.271], [8.011, 4.553, 10.676], [8.408, 1.641, 5.623], [4.251, 2.934, 7.067], [5.741, 6.997, 7.294], [4.477, 9.878, 12.608], [5.97, 5.375, 7.215], [7.142, 5.053, 6.151], [5.707, 5.338, 11.401], [5.689, 0.572, 5.885], [8.088, 7.968, 6.749], [10.138, 7.206, 8.183], [0.27, 2.184, 10.462], [1.668, 5.343, 12.123], [6.464, 4.43, 10.233], [8.391, 1.663, 7.258], [4.212, 2.764, 10.172], [6.766, 9.087, 8.734], [2.854, 0.858, 5.931], [1.548, 0.157, 5.259], [4.211, 0.313, 5.215], [1.196, 1.014, 9.78], [0.398, 6.951, 9.59], [7.783, 6.486, 12.467], [5.809, 2.986, 10.34], [0.305, 1.036, 14.446], [3.41, 4.084, 10.697], [4.683, 4.481, 6.768], [10.44, 0.572, 12.937], [4.385, 8.406, 12.016], [5.21, 7.374, 12.982], [9.367, 2.215, 9.635], [3.076, 2.492, 6.006], [8.364, 6.106, 10.99], [0.789, 8.315, 10.386], [6.43, 4.784, 8.651], [9.903, 6.245, 10.662], [9.149, 4.119, 7.663], [6.202, 6.123, 12.732], [2.651, 0.53, 7.541], [2.836, 8.021, 11.953], [9.586, 7.378, 6.649], [9.504, 0.503, 5.224], [8.792, 3.213, 5.224], [6.974, 1.133, 5.034], [3.993, 1.411, 11.013], [6.045, 9.573, 6.379], [4.662, 1.013, 12.49], [5.433, 1.809, 6.922], [8.686, 4.574, 6.169], [0.137, 1.881, 12.024], [7.342, 10.334, 12.646], [1.96, 4.777, 10.647], [1.196, 0.878, 8.175], [1.707, 5.967, 9.544], [10.424, 8.464, 5.752], [6.931, 9.552, 14.095], [6.763, 2.259, 20.519], [0.167, 0.446, 21.09], [5.486, 6.607, 20.584], [10.303, 1.455, 24.191], [3.148, 4.189, 21.931], [3.298, 0.838, 16.336], [10.248, 8.134, 20.177], [0.446, 7.685, 17.013], [1.406, 1.903, 20.565], [8.491, 8.543, 18.837], [7.039, 9.307, 21.774], [6.803, 5.234, 25.579], [1.95, 0.982, 18.698], [5.054, 9.186, 25.944], [4.903, 2.701, 22.273], [5.054, 7.818, 24.473], [1.773, 5.489, 21.267], [3.299, 3.984, 23.993], [6.803, 6.702, 24.185], [10.306, 3.983, 23.996], [10.302, 5.233, 25.582], [3.301, 1.454, 24.188], [4.787, 1.576, 20.489], [5.05, 3.937, 25.944], [1.556, 9.183, 25.945], [5.267, 7.975, 22.276], [10.302, 6.702, 24.189], [2.982, 0.49, 21.081], [1.555, 3.936, 25.956], [1.552, 1.126, 26.006], [8.553, 1.129, 26.005], [8.033, 4.48, 16.276], [8.549, 6.381, 26.003], [6.81, 3.982, 23.996], [5.054, 1.127, 25.998], [2.587, 3.813, 17.692], [5.054, 2.568, 24.472], [6.81, 9.231, 23.99], [10.129, 9.244, 21.917], [1.552, 7.818, 24.471], [1.552, 6.379, 26.003], [8.554, 7.82, 24.471], [1.609, 7.156, 20.252], [0.332, 1.549, 16.915], [8.543, 8.011, 22.361], [10.168, 2.737, 20.131], [4.898, 4.391, 16.489], [10.303, 10.48, 25.576], [3.582, 9.264, 21.852], [1.633, 2.801, 22.351], [9.976, 9.594, 17.677], [3.305, 6.703, 24.189], [6.805, 10.483, 25.575], [10.305, 9.232, 23.989], [8.448, 2.957, 22.334], [6.663, 3.85, 21.864], [4.85, 5.251, 21.933], [1.552, 2.57, 24.48], [8.555, 2.572, 24.478], [3.302, 10.479, 25.575], [8.558, 3.937, 25.955], [1.502, 6.738, 18.38], [6.3, 6.558, 16.897], [3.302, 5.232, 25.58], [6.807, 1.454, 24.186], [8.143, 10.195, 20.04], [5.055, 6.38, 26.006], [8.556, 9.186, 25.946], [8.738, 1.516, 20.883], [3.302, 9.231, 23.988], [1.578, 8.4, 22.17], [5.025, 2.619, 18.535], [4.93, 9.079, 15.912], [7.272, 9.209, 17.21], [0.562, 7.395, 13.009], [4.527, 5.459, 19.069], [9.246, 7.092, 17.749], [10.015, 4.757, 13.671], [4.546, 10.541, 18.779], [6.042, 0.965, 16.069], [2.11, 4.697, 14.5], [5.351, 10.424, 21.532], [3.095, 10.552, 17.807], [4.221, 4.07, 17.983], [8.294, 6.975, 15.129], [8.569, 0.341, 15.756], [6.86, 8.014, 20.052], [6.22, 5.333, 14.179], [7.21, 5.813, 15.676], [8.491, 10.644, 22.41], [2.436, 8.991, 17.585], [7.057, 5.365, 20.722], [10.228, 0.203, 16.108], [4.066, 1.828, 13.66], [2.34, 2.401, 14.729], [10.165, 4.476, 21.774], [0.897, 5.676, 13.818], [6.407, 9.866, 15.813], [0.615, 6.533, 15.408], [3.508, 7.885, 20.367], [3.228, 3.025, 20.282]]}, "run_times": ["melt and quench of 2 cells with the learned potential PET-MAD, 64 runs (174 atoms): 2,402 to 5,936 s each on 4 vCPUs (AMD EPYC, Intel Xeon).", "r²SCAN relaxation, 128 runs (174 atoms): 200 to 1,229 s each on 16 vCPUs (AMD EPYC, Intel Xeon).", "HSE06 single point, 3 runs (174 atoms): 1,116 to 1,695 s each on 16 vCPUs (Intel Xeon)."]}